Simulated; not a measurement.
{"formula": "C13H14O3S2", "space_group": "P2_1", "property": "electric field gradients and quadrupole couplings", "method": {"name": "r²SCAN+rVV10", "program": "dft", "known_error": "In our tests on 74 crystals, 83 quadrupole couplings of various elements lay typically 10% from the measured ones, and within 25% four times in five, though small ones can be far off."}, "notes": ["The gradients are for atoms at rest. Vzz is the tensor's principal value of largest size. A coupling is the size of eQVzz/h, for the isotope's tabulated quadrupole moment Q (Stone, IAEA, INDC(NDS)-0833, 2021). A site's number counts its element's sites in the structure's order.", "Our tests had no ²H. Where water or a CH₃, NH₃ or NH₄ group turns, a measured coupling is an average, and can be far smaller.", "The remaining notes are on the crystal's structure and ground state.", "In a crystal of molecules, the gap in r²SCAN+rVV10 was typically 35 to 45% narrower than by G₀W₀ in our tests."], "caution": "Some of these results are doubtful; see the notes after them.", "structure": {"cell": {"a": 8.469, "b": 5.902, "c": 12.976, "beta": 99.17}, "sites": [["C", "2a", 0.0396, 0, 0.3187], ["C", "2a", 0.0572, 0.2089, 0.3689], ["C", "2a", 0.0693, 0.7945, 0.587], ["C", "2a", 0.1022, 0.3764, 0.6878], ["C", "2a", 0.1527, 0.2531, 0.0086], ["C", "2a", 0.1903, 0.2077, 0.1246], ["C", "2a", 0.2122, 0.6741, 0.5916], ["C", "2a", 0.2265, 0.4639, 0.6423], ["C", "2a", 0.2613, 0.1409, 0.9441], ["C", "2a", 0.3479, 0.7674, 0.5435], ["C", "2a", 0.3878, 0.8785, 0.8314], ["C", "2a", 0.3954, 0.2296, 0.9123], ["C", "2a", 0.4676, 0.0802, 0.8481], ["H", "2a", 0.0278, 0.2114, 0.9799], ["H", "2a", 0.0566, 0.9577, 0.5482], ["H", "2a", 0.1141, 0.2139, 0.7272], ["H", "2a", 0.1134, 0.3089, 0.1664], ["H", "2a", 0.1677, 0.3032, 0.3731], ["H", "2a", 0.164, 0.4365, 0.9996], ["H", "2a", 0.3149, 0.2433, 0.1549], ["H", "2a", 0.3375, 0.3696, 0.6475], ["H", "2a", 0.3264, 0.9428, 0.519], ["H", "2a", 0.3647, 0.6695, 0.4744], ["H", "2a", 0.4155, 0.734, 0.7865], ["H", "2a", 0.4396, 0.398, 0.9344], ["H", "2a", 0.4261, 0.6191, 0.1848], ["H", "2a", 0.4602, 0.757, 0.5979], ["O", "2a", 0.1606, 0.9682, 0.143], ["O", "2a", 0.1839, 0.648, 0.2566], ["O", "2a", 0.345, 0.9929, 0.309], ["S", "2a", 0.1974, 0.8901, 0.2616], ["S", "2a", 0.2254, 0.8713, 0.8946]], "relaxed_in": "r²SCAN+rVV10", "starting_structure": "a measured one from the Crystallography Open Database"}, "values": {"sites": {"C1": {"Vzz_1e21_V_per_m2": -2.12, "asymmetry": 0.34}, "C2": {"Vzz_1e21_V_per_m2": 3.27, "asymmetry": 0.22}, "C3": {"Vzz_1e21_V_per_m2": 2.78, "asymmetry": 0.04}, "C4": {"Vzz_1e21_V_per_m2": 3.27, "asymmetry": 0.24}, "C5": {"Vzz_1e21_V_per_m2": 0.93, "asymmetry": 0.96}, "C6": {"Vzz_1e21_V_per_m2": 5.44, "asymmetry": 0.2}, "C7": {"Vzz_1e21_V_per_m2": 3.64, "asymmetry": 0.17}, "C8": {"Vzz_1e21_V_per_m2": 2.76, "asymmetry": 0.05}, "C9": {"Vzz_1e21_V_per_m2": -2.08, "asymmetry": 0.44}, "C10": {"Vzz_1e21_V_per_m2": 0.83, "asymmetry": 0.54}, "C11": {"Vzz_1e21_V_per_m2": -2.21, "asymmetry": 0.38}, "C12": {"Vzz_1e21_V_per_m2": 2.0, "asymmetry": 0.07}, "C13": {"Vzz_1e21_V_per_m2": 2.24, "asymmetry": 0.16}, "H1": {"Vzz_1e21_V_per_m2": 2.73, "asymmetry": 0.04, "isotope": "2H", "quadrupole_coupling_size_MHz": 0.189, "highest_NQR_line_MHz": 0.144}, "H2": {"Vzz_1e21_V_per_m2": 2.84, "asymmetry": 0.07, "isotope": "2H", "quadrupole_coupling_size_MHz": 0.196, "highest_NQR_line_MHz": 0.15}, "H3": {"Vzz_1e21_V_per_m2": 2.82, "asymmetry": 0.06, "isotope": "2H", "quadrupole_coupling_size_MHz": 0.195, "highest_NQR_line_MHz": 0.149}, "H4": {"Vzz_1e21_V_per_m2": 2.63, "asymmetry": 0.09, "isotope": "2H", "quadrupole_coupling_size_MHz": 0.182, "highest_NQR_line_MHz": 0.14}, "H5": {"Vzz_1e21_V_per_m2": 2.85, "asymmetry": 0.06, "isotope": "2H", "quadrupole_coupling_size_MHz": 0.197, "highest_NQR_line_MHz": 0.151}, "H6": {"Vzz_1e21_V_per_m2": 2.7, "asymmetry": 0.04, "isotope": "2H", "quadrupole_coupling_size_MHz": 0.187, "highest_NQR_line_MHz": 0.142}, "H7": {"Vzz_1e21_V_per_m2": 2.73, "asymmetry": 0.08, "isotope": "2H", "quadrupole_coupling_size_MHz": 0.189, "highest_NQR_line_MHz": 0.145}, "H8": {"Vzz_1e21_V_per_m2": 2.82, "asymmetry": 0.06, "isotope": "2H", "quadrupole_coupling_size_MHz": 0.195, "highest_NQR_line_MHz": 0.149}, "H9": {"Vzz_1e21_V_per_m2": 2.82, "asymmetry": 0.04, "isotope": "2H", "quadrupole_coupling_size_MHz": 0.195, "highest_NQR_line_MHz": 0.148}, "H10": {"Vzz_1e21_V_per_m2": 2.78, "asymmetry": 0.03, "isotope": "2H", "quadrupole_coupling_size_MHz": 0.192, "highest_NQR_line_MHz": 0.145}, "H11": {"Vzz_1e21_V_per_m2": 2.95, "asymmetry": 0.08, "isotope": "2H", "quadrupole_coupling_size_MHz": 0.204, "highest_NQR_line_MHz": 0.157}, "H12": {"Vzz_1e21_V_per_m2": 2.87, "asymmetry": 0.07, "isotope": "2H", "quadrupole_coupling_size_MHz": 0.199, "highest_NQR_line_MHz": 0.152}, "H13": {"Vzz_1e21_V_per_m2": 2.9, "asymmetry": 0.06, "isotope": "2H", "quadrupole_coupling_size_MHz": 0.201, "highest_NQR_line_MHz": 0.154}, "H14": {"Vzz_1e21_V_per_m2": 2.76, "asymmetry": 0.04, "isotope": "2H", "quadrupole_coupling_size_MHz": 0.191, "highest_NQR_line_MHz": 0.145}, "O1": {"Vzz_1e21_V_per_m2": 16.0, "asymmetry": 0.92, "Vzz_axis": "at 35° to its shortest bond (to C)", "isotope": "17O", "quadrupole_coupling_size_MHz": 9.89, "highest_NQR_line_MHz": 2.65}, "O2": {"Vzz_1e21_V_per_m2": 11.6, "asymmetry": 0.09, "Vzz_axis": "towards a neighbouring S", "isotope": "17O", "quadrupole_coupling_size_MHz": 7.17, "highest_NQR_line_MHz": 2.15}, "O3": {"Vzz_1e21_V_per_m2": 11.3, "asymmetry": 0.08, "Vzz_axis": "towards a neighbouring S", "isotope": "17O", "quadrupole_coupling_size_MHz": 7.01, "highest_NQR_line_MHz": 2.1}, "S1": {"Vzz_1e21_V_per_m2": 7.1, "asymmetry": 0.09, "isotope": "33S", "quadrupole_coupling_size_MHz": 11.9, "highest_NQR_line_MHz": 5.97}, "S2": {"Vzz_1e21_V_per_m2": 15.6, "asymmetry": 0.49, "isotope": "33S", "quadrupole_coupling_size_MHz": 26.3, "highest_NQR_line_MHz": 13.6}}}, "ground_state": {"method": "r²SCAN+rVV10", "program": "dft", "energy_above_hull_meV_per_atom": 193, "magnetic_order": "none"}, "notes_on_the_results": {"notes": ["By Löwdin's projections, O1's p orbital along the axis of Vzz holds 1.31 electrons, and the two across it 1.75 each on average; O2's p orbital along the axis of Vzz holds 1.46 electrons, and the two across it 1.75 each on average; O3's p orbital along the axis of Vzz holds 1.46 electrons, and the two across it 1.75 each on average. These counts move charge from anions to cations, so they compare only between sites with like neighbours, and to about 0.03 electron. In our tests such counts followed large changes of a gradient, but not always those of about 10%.", "Where the asymmetry is near 1, Vzz's sign and axis say little."]}, "run_times": {"this_property": ["r²SCAN+rVV10 single point with electric field gradients (64 atoms, 72 k-points): 69 s on 16 vCPUs (Intel Xeon).", "r²SCAN+rVV10 single point (64 atoms, 72 k-points): 44 s on 16 vCPUs (AMD EPYC).", "Together these used 30 vCPU-minutes."]}}